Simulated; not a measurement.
{"formula": "LiTlReCl6", "space_group": "P-31c", "property": "Bader charges", "method": {"name": "r²SCAN+rVV10, with Bader's analysis of the density", "program": "our DFT code", "known_error": "In our tests on over 100 crystals, our DFT code's and VASP's mean charges of an element differed by 0.01 e in the median, and by about 0.3 e at most, in perchlorates, where our DFT code's match a calculation with all the electrons."}, "notes": ["A Bader charge is not an oxidation state: in a salt it's usually smaller, and in an alloy it also counts how the atoms share the space.", "Our own script averages the atoms' charges, and gives any maximum of the density on a bond between two like atoms of a non-metal or metalloid to those atoms.", "The values leave out spin–orbit coupling.", "The remaining notes are on the crystal's structure and ground state.", "Without a U, the gap in r²SCAN+rVV10 of a compound with moments on an open d shell can be several times too narrow.", "With spin–orbit coupling a gap in r²SCAN+rVV10 is usually too narrow, so it needn't be nearer the real one than the gap without.", "The magnetic orders were compared without spin–orbit coupling, which is strong on Re, and can change which is lowest.", "r²SCAN+rVV10 can choose the wrong magnetic order, or give one to a crystal that really has none."], "caution": "The crystal's structure or ground state is in some doubt; see the notes after the results.", "structure": {"cell": {"a": 6.355, "c": 13.867}, "sites": [["Li", "2c", "1/3", "2/3", 0.25], ["Tl", "2b", 0, 0, 0], ["Re", "2d", "2/3", "1/3", 0.25], ["Cl", "12i", 0.0198, 0.3752, 0.6513]], "relaxed_in": "r²SCAN+rVV10", "starting_structure": "a calculated one from the Alexandria database"}, "values": {"mean_charges_e": {"Li": 0.91, "Tl": 0.8, "Re": 1.84, "Cl": -0.59}, "mean_basin_volumes_Å3": {"Li": 3.5, "Tl": 32.8, "Re": 13.4, "Cl": 30.5}}, "ground_state": {"method": "r²SCAN+rVV10", "program": "our DFT code", "energy_above_hull_meV_per_atom": 37, "magnetic_order": "antiferromagnetic"}, "notes_on_the_results": {"notes": ["The basins leave out 4% of the cell, where the density is under 0.001 electrons per bohr³.", "The remaining notes are on the crystal's structure and ground state.", "The ground state's band edges weren't searched for again with spin–orbit coupling, so its gap with that may be too wide."]}, "run_times": {"this_property": ["Our DFT code, r²SCAN+rVV10 single point with Bader charges (36 atoms, 54 k-points, spin-polarised): 90 s on 16 vCPUs (Intel Xeon)."]}}